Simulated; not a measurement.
{"formula": "Cd2SiO4", "space_group": "Fddd", "property": "the elastic constants, and the bulk, shear and Young's moduli", "method": {"name": "small strains, starting from the crystal as relaxed in SCAN", "program": "VASP 6.6.1", "run_in": "SCAN", "as_run": ["VASP strained the relaxed crystal, in SCAN."], "by_quantity": ["bulk modulus: SCAN, Hill's mean"], "in_general": "The cell is strained slightly along each independent direction, its atoms are relaxed, and the elastic constants are read from the stresses, in the ground state's own method and magnetic order. The moduli are Hill's means for a dense polycrystal at 0 K. They say how a perfect crystal gives at first, and nothing of when it yields or breaks. Our DFT code, VASP or ABINIT gives the forces and stresses, and our own scripts fit the constants to them. Outside our DFT code they also relax the atoms, and they correct VASP's stress for its cutoff."}, "notes": ["VASP strained the relaxed crystal, in SCAN."], "values": {"bulk_modulus_in_GPa": 130, "shear_modulus_in_GPa": 46, "Young's_modulus_in_GPa": 124}, "structure": {"origin_choice": 2, "cell": {"a": 5.998, "b": 9.79, "c": 11.858}, "sites": [["Cd", "16f", 0.125, 0.4412, 0.125], ["Si", "8a", 0.125, 0.125, 0.125], ["O", "32h", 0.0305, 0.2706, 0.4488]], "relaxed_in": "SCAN", "starting_structure": "a calculated one from the Materials Project"}, "notes_on_the_results": {"notes": ["Elastic constants in GPa (atoms relaxed under strains of about 1%, x along a and y in the plane of a and b): C₁₁ = 199, C₁₂ = 70.2, C₁₃ = 140, C₂₂ = 164, C₂₃ = 82.3, C₃₃ = 295, C₄₄ = 24.7, C₅₅ = 57.5, C₆₆ = 42.9.", "A polycrystal, by Hill's mean: bulk modulus 130 GPa, shear modulus 46.0 GPa, Young's modulus 124 GPa, Poisson's ratio 0.34."]}, "run_times": {"this_calculation": ["The learned potential PET-OMat, finite-difference Hessian to precondition DFT's relaxation, 7 runs (14 atoms): 8 to 15 s each on 4 vCPUs (Intel Xeon), summing to 90 s.", "VASP, SCAN relaxation in a fixed cell for the elastic constants, 7 runs (14 atoms, 5×5×5 k-mesh): from 2.5 min (2 steps) to 12 min (5 steps) on 16 vCPUs, summing to 56 min.", "Together these used 15 vCPU-hours."]}}